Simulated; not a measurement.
{"formula": "Pd3CuAg2", "space_group": "Cmmm", "property": "relaxed structure and formation energy", "method": {"name": "r²SCAN", "program": "dft", "known_error": "On alloys and other crystals with few anions or none in our tests, it missed measured formation enthalpies by 0.05 eV per atom and volumes by 1.5% on average. Its competing phases and elements may have used any of our builds. Put on one zero, their energies agreed within 0.13 meV per atom in nine of ten, but about one magnetic run in fifty ended in another state."}, "notes": ["A learned potential took the relaxation's first steps, and DFT finished it. No distortion of lower symmetry was looked for, except any that an order of spins or orbitals brings, so the crystal may be unstable against one.", "The hull is built from a list of measured and predicted phases of these elements, in the same method. Most of those were relaxed by a learned potential and then loosely by DFT, which in a few left the potential's cell as it was.", "In our tests the cohesive energies of 22 transition metals missed by 0.4 eV per atom on average, and a compound carries its elements' errors in proportion.", "The states at the Fermi level are averaged over about 0.1 eV.", "A label such as Pd1 counts that element's sites, in the structure's order.", "The formation energy is relative to fcc Pd (ferromagnetic in r²SCAN, unlike the real metal; the moments lower that metal by about 10 meV per Pd atom), fcc Cu and fcc Ag.", "Our list of phases has no other structure of this formula, so none was compared."], "values": {"formation_energy_eV_per_atom": -0.055, "energy_above_hull_meV_per_atom": 37, "cohesive_energy_eV_per_atom": 3.71, "band_gap_eV": 0.0, "states_at_fermi_level_per_eV_per_atom": 0.43, "unenhanced_sommerfeld_coefficient_mJ_per_K2_per_mol_of_atoms": 1.01, "density_g_per_cm3": 10.96, "volume_Å3_per_atom": 15.12, "magnetic_order": "none", "dimensions_of_bonding": 3, "is_polar": false, "nearest_neighbours_Å": {"Pd–Cu": 2.63, "Pd–Ag": 2.71, "Ag–Ag": 2.8}, "neighbours": {"Pd1": "6 Ag (2 at 2.71, 2 at 2.81 and 2 at 2.82 Å), 2 Cu at 2.73 Å and 4 Pd at 2.83 Å [cuboctahedron]", "Pd2": "3 Cu (1 at 2.63 and 2 at 2.67 Å), 5 Ag at 2.71 to 2.88 Å and 4 Pd (2 at 2.75 and 2 at 2.83 Å) [cuboctahedron]", "Cu": "8 Pd (2 at 2.63, 4 at 2.67 and 2 at 2.73 Å), 2 Cu at 2.78 Å and 2 Ag at 2.82 Å [cuboctahedron]", "Ag1": "8 Pd at 2.71 Å and 4 Cu at 2.82 Å [cuboctahedron]", "Ag2": "4 Ag at 2.81 Å and 8 Pd (4 at 2.81 and 4 at 2.88 Å) [cuboctahedron]", "Ag3": "4 Ag (2 at 2.80 and 2 at 2.81 Å) and 8 Pd (2 at 2.82, 2 at 2.83 and 4 at 2.85 Å) [cuboctahedron]"}, "lowest_mixture_of_other_formulas": [{"formula": "PdAg", "space_group": "R-3m", "share_of_atoms": 0.667, "formation_energy_eV_per_atom": -0.076, "structure_is_from": "the Materials Project"}, {"formula": "PdCu", "space_group": "Pm-3m", "share_of_atoms": 0.333, "formation_energy_eV_per_atom": -0.124, "structure_is_from": "the Materials Project"}], "energy_above_that_mixture_meV_per_atom": 37}, "structure": {"cell": {"a": 3.961, "b": 11.926, "c": 7.68}, "sites": [["Pd", "4k", 0, 0, 0.2405], ["Pd", "8n", 0, 0.33, 0.2332], ["Cu", "4i", 0, 0.1685, 0], ["Ag", "2b", 0.5, 0, 0], ["Ag", "2c", 0.5, 0, 0.5], ["Ag", "4j", 0, 0.1669, 0.5]], "relaxed_in": "r²SCAN", "before_relaxation": {"source": "a calculated one from the Alexandria database", "space_group": "Cmmm", "cell": {"a": 4.027, "b": 12.111, "c": 7.74}, "sites": [["Pd", "4k", 0, 0, 0.2405], ["Pd", "8n", 0, 0.3299, 0.2332], ["Cu", "4i", 0, 0.168, 0], ["Ag", "2b", 0.5, 0, 0], ["Ag", "2c", 0.5, 0, 0.5], ["Ag", "4j", 0, 0.1668, 0.5]]}}, "notes_on_the_results": {"notes": ["No lower state came from starting with parallel spins."]}, "run_times": {"relaxation_and_ground_state": ["The learned potential PET-MAD, first guess at the structure, which DFT may not use (12 atoms): 11 s on 4 vCPUs (AMD EPYC).", "r²SCAN single point, 4 runs (12 atoms): from 19 s (48 k-points, spin-polarised) to 37 s (162 k-points, spin-polarised, light settings) on 4 vCPUs (Intel Xeon), summing to 1.9 min.", "r²SCAN single point (12 atoms, 540 k-points): 21 s on 16 vCPUs (Intel Xeon).", "r²SCAN relaxation, 2 runs (12 atoms): 30 s (216 k-points, 7 steps) and 31 s (540 k-points, 5 steps) on 16 vCPUs (Intel Xeon).", "r²SCAN single point with band energies (12 atoms, 240 k-points, bands at 204 k-points): 21 s on 16 vCPUs (Intel Xeon).", "Together these used 36 vCPU-minutes."]}}